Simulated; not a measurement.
{"formula": "C12H12I2N2Zn", "space_group": "C2/c", "property": "orbital make-up of the electronic states", "method": {"name": "r²SCAN+rVV10, with Löwdin's projections of the states", "program": "our DFT code", "known_error": "In our tests on 61 crystals, our DFT code and VASP agreed within 0.05 eV on a centre and 1 point on a share nine times in ten, but another choice of orbitals often changes a share by 10 to 60% of itself, and typically moves a centre by 0.1 eV, or by 0.3 for an early metal's d and 0.7 for a metal's p."}, "notes": ["Our DFT code projects the states on free atoms' orbitals, made orthogonal by Löwdin's method, and our own script averages over energy, so counts and shares are approximate.", "A shell's centre is the mean energy of the middle 80% of its filled states, over all its element's atoms, and its marks are the means around their 10% and 90% points. Its count includes its share of the bonds, so a formally empty shell has one too.", "What a shell has below the lowest energy that is counted, as in the 2s bands of N, O and F, is left out, so its count can be short.", "In our tests against measurement (in arXiv:1505.05245 and arXiv:2007.11150), r²SCAN put the d states of Zn and Cd 1.6 to 3.2 eV too high.", "Energies are from the valence-band top, and states are counted down to −12 eV, or −17 for Zn 3d. A shell may have gaps between its marks, so its centre is a mean and needn't be a level. Weight in a distant band can pull a mark far out, and the centre too.", "The shares of the highest filled and the lowest empty state are means over any states that are degenerate with them. Those within 0.3 eV can differ, since a flatter band nearby can outweigh that state.", "The rest of the states lies in shells that aren't named, such as most elements' outer s, or in no orbital, as between the atoms. Most metals' empty p shells aren't projected on, so their neighbours' counts and shares take in part of that weight.", "These states are calculated without spin–orbit coupling, which would split I 5p.", "The remaining notes are on the crystal's structure and ground state.", "In a crystal of molecules, the gap in r²SCAN+rVV10 was typically 35 to 45% narrower than by G₀W₀ in our tests.", "With spin–orbit coupling a gap in r²SCAN+rVV10 is usually too narrow, so it needn't be nearer the real one than the gap without."], "structure": {"cell": {"a": 12.77, "b": 8.18, "c": 13.849, "beta": 104.96}, "sites": [["N", "8f", 0.0498, 0.0878, 0.3472], ["H", "8f", 0.0463, 0.3212, 0.8218], ["H", "8f", 0.041, 0.334, 0.474], ["H", "8f", 0.1443, 0.299, 1.0012], ["H", "8f", 0.1685, 0.3415, 0.4485], ["H", "8f", 0.1571, 0.2686, 0.5664], ["H", "8f", 0.179, 0.0249, 0.08], ["Zn", "4e", 0, 0.2755, 0.25], ["C", "8f", 0.0291, 0.0601, 0.8035], ["C", "8f", 0.0622, 0.2028, 0.8572], ["C", "8f", 0.1019, 0.1018, 0.4442], ["C", "8f", 0.1186, 0.2702, 0.4865], ["C", "8f", 0.1174, 0.19, 0.9571], ["C", "8f", 0.1371, 0.0373, 0.0015], ["I", "8f", 0.1631, 0.4271, 0.2189]], "relaxed_in": "r²SCAN+rVV10", "starting_structure": "a measured one from the Crystallography Open Database"}, "values": {"filled_shells": {"N 2p": {"electrons_per_atom": 3.7, "centre_eV": -4.86, "lower_mark_eV": -9.9, "upper_mark_eV": -1.8}, "H 1s": {"electrons_per_atom": 0.7, "centre_eV": -5.47, "lower_mark_eV": -9.4, "upper_mark_eV": -3.4}, "Zn 3d": {"electrons_per_atom": 10.0, "centre_eV": -5.51, "lower_mark_eV": -6.1, "upper_mark_eV": -4.5}, "C 2p": {"electrons_per_atom": 2.8, "centre_eV": -5.06, "lower_mark_eV": -9.2, "upper_mark_eV": -1.7}, "I 5p": {"electrons_per_atom": 5.6, "centre_eV": -0.69, "lower_mark_eV": -2.2, "upper_mark_eV": -0.2}}, "shares_within_0.3_eV_of_the_valence_band_top_percent": {"I 5p": 92, "C 2p": 3, "N 2p": 2, "Zn 3d": 1, "the rest": 1}, "shares_within_0.3_eV_of_the_conduction_band_bottom_percent": {"C 2p": 69, "N 2p": 24, "I 5p": 1, "H 1s": 1, "the rest": 4}, "shares_of_the_highest_filled_state_percent": {"I 5p": 88, "C 2p": 4, "N 2p": 3, "Zn 3d": 2, "the rest": 2}, "shares_of_the_lowest_empty_state_percent": {"C 2p": 66, "N 2p": 27, "H 1s": 1, "I 5p": 1, "the rest": 4}}, "ground_state": {"method": "r²SCAN+rVV10", "program": "our DFT code", "energy_above_hull_meV_per_atom": 138, "magnetic_order": "none"}, "notes_on_the_results": {"notes": ["The remaining notes are on the crystal's structure and ground state.", "Its volume ends 7% smaller than in the measured structure from which it began. The calculation leaves out thermal and zero-point expansion."]}, "run_times": {"this_property": ["Our DFT code, r²SCAN+rVV10 single point with density of states (58 atoms, 48 k-points, 320-point k-mesh for the density of states): 2.8 min on 16 vCPUs (Intel Xeon)."]}}